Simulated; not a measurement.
{"formula": "NaBaP3O9", "space_group": "P2_12_12_1", "property": "the gap and the moments in a hybrid functional", "method": {"name": "a hybrid functional, starting from the crystal as relaxed in r²SCAN", "program": "dft", "settings": {"hybrid": "r2SCAN0"}, "run_in": "r²SCAN0", "as_run": ["The DFT code calculated the crystal as relaxed in r²SCAN, with no atom moved, in r²SCAN0, which has 25% exact exchange at every range, with the rest of exchange and correlation from r²SCAN."], "in_general": "Bands and any moments are made self-consistent in the hybrid from the ground state's magnetic order, with atoms held and without spin–orbit coupling. The less a crystal screens, the more exact exchange it needs. In our tests against 125 nonmagnetic solids' measured gaps, HSE06 was mostly nearer where PBE0 gave under 5 eV, which averaged 0.5 too wide. PBE0 was nearer above. Beyond 6.5 eV both fell short. The DFT code gives the levels and the moments, and our own scripts find the band edges among them."}, "notes": ["The DFT code calculated the crystal as relaxed in r²SCAN, with no atom moved, in r²SCAN0, which has 25% exact exchange at every range, with the rest of exchange and correlation from r²SCAN."], "structure": {"cell": {"a": 5.773, "b": 11.09, "c": 12.32}, "sites": [["Na", "4a", 0.102, 0.0245, 0.3647], ["Ba", "4a", 0.0965, 0.3925, 0.4176], ["P", "4a", 0.09, 0.2996, 0.6854], ["P", "4a", 0.1022, 0.6512, 0.6438], ["P", "4a", 0.115, 0.9121, 0.6292], ["O", "4a", 0.0106, 0.0611, 0.9275], ["O", "4a", 0.0218, 0.999, 0.5481], ["O", "4a", 0.0846, 0.1805, 0.7593], ["O", "4a", 0.0816, 0.4028, 0.7766], ["O", "4a", 0.1062, 0.7785, 0.58], ["O", "4a", 0.1224, 0.8038, 0.8846], ["O", "4a", 0.1576, 0.062, 0.1807], ["O", "4a", 0.169, 0.3741, 0.1943], ["O", "4a", 0.1845, 0.6931, 0.1271]], "relaxed_in": "r²SCAN", "starting_structure": "a measured one from the Crystallography Open Database"}, "values": {"band_gap_by_r²SCAN0_in_eV": 8.62}, "notes_on_the_results": {"notes": ["Band gap (r²SCAN0): 8.62 eV, direct, at Γ. The valence bands are as high at a point near k = (0.38, 0.17, 0.06), to within 0.01 eV. r²SCAN's own gap is 6.32 eV, and direct. Here k is in the reciprocal axes of the conventional cell."]}, "run_times": {"this_calculation": ["r²SCAN0 single point with band energies (56 atoms, 8 k-points, bands at 5 k-points): 5.0 min on 32 vCPUs (Intel Xeon)."]}}